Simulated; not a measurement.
{"formula": "Cu(NH3)5F2·NH3", "space_group": "P2_1", "property": "effective masses", "method": {"name": "r²SCAN+rVV10 without spin–orbit coupling or phonons, as the bare bands' conductivity masses, averaged over each edge's carriers at 300 K", "program": "The DFT code and BoltzTraP2 26.3.1"}, "notes": ["A carrier's mass is the harmonic mean over directions.", "The distance to the next band is the least at one k-point, among the states within 0.1 eV of the edge.", "The moments are held in their order, which a real crystal may have lost at 300 K. Another order, even of nearly the same energy, can halve or double a heavy mass.", "Values are capped at 50 mₑ. A heavier mass is only rough, and the interpolation's noise can make it far too light.", "The calculated cell is nearly 2 copies of a smaller one. That folds the bands, so the next band can be the same one, brought from another wavevector.", "The remaining notes are on the crystal's structure and ground state.", "Without a U, the gap in r²SCAN+rVV10 of a compound with moments on an open d shell can be several times too narrow.", "r²SCAN+rVV10 can choose the wrong magnetic order, or give one to a crystal that really has none."], "caution": "Some of these results are doubtful; see the notes after them.", "values": {"electron_mass_mₑ": "over 50", "electron_masses_by_direction_mₑ": {"at 14° from the normal to the ab plane": "over 50", "along b": "over 50", "at 14° from a": "over 50"}, "electron_density_of_states_mass_mₑ": 25, "effective_density_of_conduction_states_at_300_K_per_cm3": 3.2e+21, "distance_to_the_next_conduction_band_of_its_spin_eV": 1.68, "hole_mass_mₑ": 46, "hole_masses_by_direction_mₑ": {"along b": 22, "along [101]": "over 50", "at 19° from [10−1]": "over 50"}, "hole_density_of_states_mass_mₑ": 16, "effective_density_of_valence_states_at_300_K_per_cm3": 1.6e+21, "distance_to_the_next_valence_band_of_its_spin_eV": 0.21}, "structure": {"cell": {"a": 7.165, "b": 5.977, "c": 9.902, "beta": 111.36}, "sites": [["Cu", "2a", 0.1286, -0.0099, 0.2931], ["N", "2a", 0.0354, 0.7227, 0.649], ["N", "2a", 0.0768, 0.4822, 0.9099], ["N", "2a", 0.1866, 0.6606, 0.2738], ["N", "2a", 0.3411, -0.0041, 0.494], ["N", "2a", 0.35, 0.1524, 0.2075], ["N", "2a", 0.473, 0.1766, 0.8436], ["H", "2a", -0.0017, 0.9474, 0.0219], ["H", "2a", 0.0545, 0.3205, 0.4337], ["H", "2a", 0.0642, 0.5794, 0.203], ["H", "2a", 0.1098, 0.8196, 0.7375], ["H", "2a", 0.1405, 0.6377, 0.9349], ["H", "2a", 0.1358, 0.6365, 0.6164], ["H", "2a", 0.1853, 0.3652, 0.9243], ["H", "2a", 0.2287, 0.58, 0.3716], ["H", "2a", 0.3015, 0.6473, 0.2355], ["H", "2a", 0.3248, 0.8755, 0.5611], ["H", "2a", 0.3133, 0.0859, 0.1059], ["H", "2a", 0.342, 0.1494, 0.5401], ["H", "2a", 0.3677, 0.3199, 0.1989], ["H", "2a", 0.3761, 0.0824, 0.8745], ["H", "2a", 0.3892, 0.2815, 0.7633], ["H", "2a", 0.4448, 0.7727, 0.0703], ["H", "2a", 0.4766, 0.9726, 0.4825], ["H", "2a", 0.4863, 0.0906, 0.2719], ["F", "2a", 0.1785, 0.9417, 0.9263], ["F", "2a", 0.2993, 0.4605, 0.5636]], "relaxed_in": "r²SCAN+rVV10", "starting_structure": "a calculated one from the Materials Cloud three-dimensional crystals database, as copied in the data set Massive Atomic Diversity"}, "ground_state": {"method": "r²SCAN+rVV10", "program": "dft", "energy_above_hull_meV_per_atom": 15, "magnetic_order": "antiferromagnetic", "kind_of_order_is_decided_in_this_method": false}, "notes_on_the_results": {"notes": ["Electrons: 150 mₑ at 14° from the normal to the ab plane, 260 along b and 560 at 14° from a, with a harmonic mean of 250. Their density-of-states mass, with all bands and valleys, is 25.1 mₑ. At the edge's own wavevector, the next band of its spin lies 3.57 eV higher. Among the states within 0.1 eV of the edge, that vertical distance falls to about 1.68 eV.", "Holes: 21.9 mₑ along b, 54 along [101] and 1600 at 19° from [10−1], with a harmonic mean of 46.2. Their density-of-states mass, with all bands and valleys, is 16.0 mₑ. At the edge's own wavevector, the next band of its spin lies 0.32 eV lower. Among the states within 0.1 eV of the edge, that vertical distance falls to about 0.21 eV.", "The gap of these bands, 1.87 eV, is well under HSE06's, 4.09, but HSE06 can overstate the gaps of such compounds, so either may be the nearer.", "The remaining notes are on the crystal's structure and ground state.", "The magnetic order is undecided, since the lowest states are too close to rank with confidence.", "The gap depends on the order: in r²SCAN+rVV10 and on the same k-points, another state, with a net moment of 1.0 μB per formula unit, has a gap that is 0.15 eV narrower."], "on_the_method": {"known_error": "We have no test on magnets or on crystals of molecules or on bands as narrow as its electrons' and holes', whose masses depend strongly on the functional, and whose real carriers often hop as small polarons."}}, "run_times": {"this_property": ["r²SCAN+rVV10 single point with band energies, 4 runs (54 atoms, 96 k-points, spin-polarised): from 66 s (bands at 74 k-points) to 3.1 min (bands at 320 k-points) on 16 vCPUs (AMD EPYC), summing to 7.3 min.", "BoltzTraP2, band interpolation and Boltzmann transport (54 atoms, 6 bands, 74 irreducible k-points): 3 s on 4 vCPUs (AMD EPYC).", "Together these used 2.0 vCPU-hours."]}}